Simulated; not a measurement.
{"what": "The least recoil energy that knocks GeO off a surface, as in sputtering and in the ion step of plasma atomic layer etching", "surface": "bare Ge(100), with buckled dimers (p(2×2)), then modified (added O: 2 in the cell, or 1.6 per nm²)", "kick": "It's given to the group GeO, led by its Ge, with ligands that it shared with its neighbours, along the outward normal. All its atoms get the same velocity, whereas a real collision usually hits one. Of a recoil of the Ge alone, only 82% would be the motion of the group as a whole, so its threshold could be quite different.", "series": "Other records change the material, its ending, the modifier, its coverage, the kicked atoms or the angle.", "method": "Born–Oppenheimer molecular dynamics in plane-wave PAW DFT, with r²SCAN in VASP, a cutoff of 400 eV and no dipole correction. It has a shifted 2×2 mesh, Gaussian smearing of 0.08 eV, whose free energy it follows, and the PAW files Ge, H and O.", "search": "The kicked atoms are given one common velocity, and the rest start still, at 0 K. Velocity Verlet moves them on VASP's forces, with no thermostat and a time step that keeps each move under about 0.1 Å. As bonds stretch, the electrons are solved again from spin-polarised starts, and a lower state is taken. A trial near the threshold then goes back to about where that state became the lower. The energy that it still gains is added to the outward motion of the kicked atoms and their ligands. A trial ends once the leading atom has turned back, or has come clear, with whatever it carries, by 2.5 Å more than the covalent radii's sum and at least 4 Å, or by 0.8 Å less once it's over the whole slab and pulled by under 0.2 eV/Å. One that does neither in 1.6 ps or 700 steps, or that nears the slab's next image, counts as not leaving. One that is clear counts as leaving if it has energy to spare. That is its kinetic energy along the normal, less the binding that remains and the numerical drift of the total energy, of which a hot molecule, or one with atoms that weren't kicked, is charged only its rise's share. The binding comes from the slab and the fragment calculated apart, each neutral and as it stands. Kicks are tried until one that takes it off and one that doesn't lie within 6%. That assumes that a stronger kick never does less, which can fail where the atom runs into others or can take them with it. Where that seemed likely, a weaker kick was tried too.", "limits": "This is one site and one direction, and counts only the first flight. What leaves is taken to be neutral, and the electrons stay in their lowest state that was found. Their total spin is free to change, which a real flight may be too quick for, and would then cost more. There are no vibrations, which would spread the threshold, and no spin–orbit coupling, which would lower it for a heavy open-shell atom. It isn't the ion energy at which sputtering begins, since an ion passes on only part of its energy, and that has to be turned outwards.", "check_against_measurements": "Three thresholds in r²SCAN were checked against electron-beam damage. A threshold's largest part is the energy to free an atom, which was checked by 24 elements' cohesive energies, without zero-point or spin–orbit terms. In r²SCAN those are a mean of 0.36 eV (6%) off, and the differences between elements 0.51 eV (25%), of which 94% have the right sign. The three thresholds meet the marks that were set beforehand, but those differences miss theirs, of 20%, so a comparison between elemental solids is rough. Ge's own cohesive energy is 3.89 eV, 0.8% over its sublimation enthalpy at 298 K (CODATA, 1989). Its bonds to other elements weren't checked.", "slab": "Ge₅₆H₁₆O₂, over 128 Å². The slab was cut from the bulk crystal, with 7 atomic layers and an H-capped back. The lowest 2 layers and their H are held. Of the surface before its modification: The p(2×2) buckling stands in for the real face's closely related c(4×2). The modified layer is the lowest, in r²SCAN+rVV10 in our DFT code, of those that learned potentials proposed after 4,531 trial structures. A plasma leaves a layer that is less ordered, and often thicker. Its lattice is r²SCAN+rVV10's, from our DFT code. Its free atoms were relaxed in r²SCAN in VASP, to a largest force of 0.03 eV/Å.", "threshold_in_r²SCAN": {"eV": 6.5, "between_eV": [6.223, 6.565], "found": "where the spare energy vanishes, by interpolation", "the_Ge_leaves_just_above_it_as": "GeO", "ratio_to_the_frozen_removal_energy": 1.21}, "the_kicked_atoms": {"about": "In r²SCAN, before the kick. Bonds are judged by distance, up to 1.25 times the covalent radii's sum, but none is counted between a compound's cations, and only one for an H on a non-metal. Bader's charges scatter by about 0.1 e between like atoms, and divide a bond between the host's own atoms unreliably.", "kicked_mass_Da": 88.6, "depth_of_the_Ge_under_the_highest_atom_Å": 0.82, "bonds_to_the_rest_Å": {"Ge–Ge": [2.46, 2.58, 2.8], "Ge–O": [1.98], "O–Ge": [1.82]}, "bonds_within_the_group_Å": {"Ge–O": [1.82]}, "Bader_charges_e": {"the_kicked_Ge": 0.91, "the_whole_group": -0.24, "mean_of_the_atoms_that_hold_it": {"Ge": 0.33, "O": -1.23}}, "the_slab's_gap_on_these_k_points_eV": 0.72}, "frozen_removal_energy": {"about": "The energy to take the kicked atoms far away with every atom frozen, theirs and the slab's, as single points on the r²SCAN structure. The slab and the free atoms are each neutral, and each the lowest that a few starting spins led to. The other methods start from r²SCAN's electronic states, and only rVV10 has long-range dispersion. Nothing relaxes, so it's more than a desorption energy.", "eV": {"r²SCAN": 5.37, "r²SCAN+rVV10": 5.59, "PBEsol": 5.11, "RPBE": 3.76, "HSE06": 5.62}, "the_methods": "agree that it costs energy", "spread_eV": 1.86, "spread_%_of_r²SCAN's": 34.6, "moments_in_r²SCAN_μB": {"free GeO": 0, "the slab that is left": 0.21}}, "trials_in_r²SCAN": [{"kick_eV": 6.223, "outcome": "GeO comes clear, but would fall back", "after_fs": 314, "steps_calculated": 116, "highest_rise_of_the_group's_centre_Å": 3.92, "binding_that_remains_eV": 0.15, "spare_eV": -0.19, "gained_by_changes_of_spin_state_eV": 0.12, "drift_of_the_total_energy_%_of_the_kick": 3.0}, {"kick_eV": 6.565, "outcome": "GeO leaves", "after_fs": 243, "steps_calculated": 89, "highest_rise_of_the_group's_centre_Å": 4.05, "kinetic_energy_along_the_normal_eV": 0.3, "binding_that_remains_eV": 0.07, "spare_eV": 0.04, "gained_by_changes_of_spin_state_eV": 0.08, "drift_of_the_total_energy_%_of_the_kick": 2.8}, {"kick_eV": 7.292, "outcome": "GeO leaves", "after_fs": 191, "steps_calculated": 80, "highest_rise_of_the_group's_centre_Å": 4.04, "kinetic_energy_along_the_normal_eV": 0.92, "binding_that_remains_eV": 0.15, "spare_eV": 0.6, "gained_by_changes_of_spin_state_eV": 0.07, "drift_of_the_total_energy_%_of_the_kick": 2.4}, {"kick_eV": 7.819, "outcome": "GeO leaves", "after_fs": 154, "steps_calculated": 68, "highest_rise_of_the_group's_centre_Å": 3.67, "kinetic_energy_along_the_normal_eV": 1.3, "binding_that_remains_eV": 0.22, "spare_eV": 0.96, "gained_by_changes_of_spin_state_eV": 0.08, "drift_of_the_total_energy_%_of_the_kick": 1.6}], "the_slowest_flight_that_left": {"about": "In r²SCAN, after the kick of 6.565 eV. The rise, the kinetic energy and the pull are along the normal, for the centre of mass of the kicked atoms with any ligands that hung on them, less any that have broken away. Their moment is that within the PAW spheres, which hold only part of it.", "columns": ["fs", "rise_Å", "kinetic_energy_eV", "the_cell's_potential_energy_eV", "pull_back_eV_per_Å", "moment_μB"], "rows": [[14.96, 0.54, 5.15, 1.23, 3.81, 0.0], [30.94, 1.02, 3.34, 2.43, 3.52, 0.0], [51.82, 1.52, 2.04, 2.59, 2.03, 0.07], [75.73, 2.02, 2.1, 3.09, 0.72, 0.07], [101.35, 2.52, 1.46, 4.23, 1.59, 0.15], [135.63, 3.02, 0.71, 5.31, 0.5, 0.0], [180.13, 3.5, 0.41, 5.16, 0.23, 0.0], [237.76, 4.0, 0.3, 5.16, 0.14, 0.0]], "hardest_pull_eV_per_Å": 3.89, "at_a_rise_of_Å": 0.62, "as_GeO_comes_clear": {"angle_from_the_normal_deg": 35, "kinetic_energy_of_its_sideways_motion_eV": 0.15, "kinetic_energy_of_its_rotation_and_vibration_eV": 0.25, "kinetic_energy_of_the_slab_eV": 0.47, "largest_move_of_an_atom_of_the_slab_Å": 0.57}}, "tests_of_the_method": {"The frozen removal energy in r²SCAN on a Γ-centred 3×3 mesh": {"eV": 5.37, "difference_eV": 0.0, "difference_%": 0.1}}, "structure": {"about": "In Å, with atoms counted from 0.", "cell": [[11.313, 0.0, 0.0], [0.0, 11.313, 0.0], [0.0, 0.0, 23.8]], "symbols": ["Ge", "Ge", "Ge", "Ge", "Ge", "Ge", "Ge", "Ge", "Ge", "Ge", "Ge", "Ge", "Ge", "Ge", "Ge", "Ge", "H", "H", "H", "H", "H", "H", "H", "H", "H", "H", "H", "H", "H", "H", "H", "H", "Ge", "Ge", "Ge", "Ge", "Ge", "Ge", "Ge", "Ge", "Ge", "Ge", "Ge", "Ge", "Ge", "Ge", "Ge", "Ge", "Ge", "Ge", "Ge", "Ge", "Ge", "Ge", "Ge", "Ge", "Ge", "Ge", "Ge", "Ge", "Ge", "Ge", "Ge", "Ge", "Ge", "Ge", "Ge", "Ge", "Ge", "Ge", "Ge", "Ge", "O", "O"], "positions": [[8.485, 5.657, 2.938], [0.0, 8.485, 2.938], [8.485, 0.0, 2.938], [0.0, 2.828, 2.938], [2.828, 5.657, 2.938], [5.657, 8.485, 2.938], [2.828, 0.0, 2.938], [5.657, 2.828, 2.938], [9.899, 4.243, 4.352], [1.414, 7.071, 4.352], [9.899, 9.899, 4.352], [1.414, 1.414, 4.352], [4.243, 4.243, 4.352], [7.071, 7.071, 4.352], [4.243, 9.899, 4.352], [7.071, 1.414, 4.352], [7.63, 4.815, 2.007], [9.34, 6.498, 2.007], [0.842, 9.34, 2.007], [10.472, 7.63, 2.007], [7.648, 10.459, 2.0], [9.322, 0.855, 2.0], [10.459, 1.992, 2.0], [0.855, 3.665, 2.0], [1.992, 4.802, 2.0], [3.665, 6.511, 2.0], [4.802, 7.648, 2.0], [6.511, 9.322, 2.0], [1.974, 10.472, 2.007], [3.683, 0.842, 2.007], [4.815, 1.974, 2.007], [6.498, 3.683, 2.007], [-0.006, 5.674, 5.787], [2.911, 8.411, 5.734], [11.298, -0.001, 5.777], [2.777, 2.878, 5.767], [5.651, 5.66, 5.762], [8.44, 8.542, 5.782], [5.654, 11.317, 5.756], [8.534, 2.762, 5.774], [1.362, 4.253, 7.277], [4.254, 7.021, 7.283], [1.535, 9.898, 7.02], [4.231, 1.455, 7.091], [7.097, 4.219, 7.077], [9.878, 7.14, 7.162], [6.993, 9.91, 7.27], [9.895, 1.355, 7.322], [2.813, 5.621, 8.751], [5.609, 8.483, 8.748], [2.846, 0.036, 8.474], [5.636, 2.876, 8.486], [8.472, 5.645, 8.479], [11.593, 8.381, 8.435], [8.316, 0.042, 8.767], [-0.028, 2.82, 8.753], [4.134, 4.042, 10.102], [7.118, 6.999, 10.041], [4.05, 9.873, 10.104], [7.013, 1.628, 10.102], [9.714, 4.212, 10.094], [1.515, 7.168, 10.192], [9.36, 9.895, 10.505], [1.55, 1.411, 10.034], [6.268, 4.883, 10.877], [8.768, 7.812, 11.734], [4.887, 0.72, 10.881], [8.024, 3.264, 11.742], [10.586, 6.382, 10.802], [2.426, 8.896, 11.812], [0.701, 10.625, 10.996], [3.173, 2.366, 11.705], [10.994, 9.769, 9.538], [-0.963, 10.839, 11.712]], "held_atoms": [0, 1, 2, 3, 4, 5, 6, 7, 8, 9, 10, 11, 12, 13, 14, 15, 16, 17, 18, 19, 20, 21, 22, 23, 24, 25, 26, 27, 28, 29, 30, 31], "kicked_atoms": [70, 73], "direction_of_the_kick": [0, 0, 1], "moves_of_over_0.2_Å_by_the_end_of_the_trial_at_6.565_eV": {"Ge 46": [0.15, 0.11, 0.13], "Ge 50": [-0.13, -0.09, 0.26], "Ge 54": [0.13, 0.0, 0.3], "Ge 57": [0.16, 0.14, 0.14], "Ge 61": [0.08, -0.13, 0.14], "Ge 62": [0.35, 0.18, 0.36], "Ge 63": [0.02, 0.08, 0.21], "Ge 65": [0.18, -0.03, 0.3], "Ge 68": [0.09, -0.12, 0.23], "Ge 69": [0.41, -0.37, 0.14], "Ge 70": [-1.07, 0.22, 4.42], "O 72": [0.09, -0.16, 0.29], "O 73": [0.25, 0.56, 2.34]}}, "run_times": ["r²SCAN relaxation in VASP (74 atoms): 436 s on 32 vCPUs (AMD EPYC).", "single point in VASP (r²SCAN), 8 runs (72 to 74 atoms): 67 to 1,378 s each on 32 vCPUs (AMD EPYC, Intel Xeon).", "single points of a free atom or molecule in VASP, in several spin states (r²SCAN), 5 runs (2 atoms): 86 to 227 s each on 16 vCPUs (AMD EPYC).", "a leg of a r²SCAN trajectory in VASP, 13 runs (74 atoms): 1,743 to 6,894 s each on 32 vCPUs (AMD EPYC, Intel Xeon).", "single points in VASP (r²SCAN, r²SCAN+rVV10, PBEsol, RPBE), 2 runs (72 to 74 atoms): 288 to 388 s each on 32 vCPUs (AMD EPYC, Intel Xeon).", "single points of a free atom or molecule in VASP, in several spin states (r²SCAN, r²SCAN+rVV10, PBEsol, RPBE) (2 atoms): 209 s on 16 vCPUs (Intel Xeon).", "r²SCAN single point in VASP, with Bader's charges by critic2 (74 atoms): 114 s on 32 vCPUs (AMD EPYC).", "single points in VASP (r²SCAN, HSE06), 2 runs (72 to 74 atoms): 798 to 1,185 s each on 32 vCPUs (Intel Xeon).", "single points of a free atom or molecule in VASP, in several spin states (r²SCAN, HSE06) (2 atoms): 211 s on 16 vCPUs (Intel Xeon)."]}